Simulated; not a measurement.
{"formula": "Hf3N4", "space_group": "C2/m", "property": "large polarons", "method": {"name": "r²SCAN, by Fröhlich's model and Feynman's solution of it, from the band masses, the Born charges and the vibrations at Γ", "program": "dft", "known_error": "In our tests on six simple semiconductors and halides, the electrons' coupling lay within 20% of the value that follows from measurements in five (listed by Devreese, arXiv:cond-mat/0004497) and was half of it in CuCl (whose measured phonon we took from memory), and holes, edges of d or f bands and compounds of Pb, Bi or Po weren't tested."}, "notes": ["Spin–orbit coupling is left out. Where an edge is made of the levels of Hf, other than s levels, it can change that carrier's mass severalfold, and the other values change with the mass.", "Masses are in electron masses, at the polar phonons' energy from each band edge, and α is the Fröhlich coupling. The model leaves out short-range forces, which can trap a carrier whatever its α.", "Here k is in the reciprocal vectors of the cell that is given.", "The remaining notes are on the crystal's structure and ground state.", "The gap in r²SCAN is typically 20 to 30% too narrow, by our tests."], "caution": "Some of these results are doubtful; see the notes after them.", "structure": {"cell": {"a": 10.579, "b": 3.201, "c": 5.631, "beta": 105.48}, "sites": [["Hf", "2a", 0, 0, 0], ["Hf", "4i", 0.2272, 0, 0.7262], ["N", "4i", 0.1547, 0, 0.3401], ["N", "4i", 0.3799, 0, 0.1098]], "relaxed_in": "r²SCAN", "starting_structure": "a calculated one from the Open Quantum Materials Database"}, "values": {"electron_frohlich_coupling": 0.996, "electron_polaron_binding_meV": 77, "electron_polaron_mass_m_e": 0.68, "hole_frohlich_coupling": null, "hole_polaron_binding_meV": null, "hole_polaron_mass_m_e": null, "mean_longitudinal_polar_phonon_meV": 76}, "ground_state": {"method": "r²SCAN", "program": "dft", "energy_above_hull_meV_per_atom": 0, "magnetic_order": "none"}, "notes_on_the_results": {"notes": ["ε∞ is 8.54 and ε₀ is 42.9, and 1/ε∞ − 1/ε₀, as a mean over directions, is 0.0929. The longitudinal polar modes that screen most lie between 61 and 92 meV.", "Electrons, at a point near k = (0.94, 0, −0.32): the conductivity mass is 0.56, and α uses ⟨√m⟩² = 0.63. Summed over the polar modes, α is 1.00, and with a mean phonon of 76 meV the length √(ħ/2mω) is 8.9 Å. The polaron is bound by 76.8 meV, and its mass is 0.68. With the band's anisotropy, the coupling is taken to add to the polaron's mass as α = 1.15 would in a round band. By direction and band, the masses run from about 0.30 to 1.5 or more, so one mass stands for them only roughly. At 0.21 Å⁻¹ from this edge the band is still within 0.04 eV of it, where even the heaviest fitted mass would put it 0.11 eV away. So these carriers are heavier along that way than the model takes them to be, and their values are rough.", "Holes, at the zone-boundary point k = (1, 0, −0.5): the conductivity mass is 0.69, and α uses ⟨√m⟩² = 0.83. Summed over the polar modes, α is 1.14, and with a mean phonon of 76 meV the length √(ħ/2mω) is 7.8 Å. The polaron is bound by 88.2 meV, and its mass is 0.91. With the band's anisotropy, the coupling is taken to add to the polaron's mass as α = 1.48 would in a round band. By direction and band, the masses run from about 0.34 to 2.5 or more, so one mass stands for them only roughly. None of these numbers for the holes counts as a value, since in r²SCAN another valley at a point near k = (0.14, 0, −0.14), or a flat stretch of the band, lies within 0.05 eV of their edge, and the model leaves that out.", "With so narrow a calculated gap, ε∞ and a light band's mass can be far off, and the polarons' values with them."]}, "run_times": {"this_property": ["r²SCAN DFPT Γ-point phonons, permittivity and Born charges with their ground state (7 atoms, 240 k-points, further k-points of its own for the field's response): 59 s on 16 vCPUs (AMD EPYC).", "r²SCAN single point with band energies, 5 runs (7 atoms, 108 k-points): from 7 s (bands at 5 k-points) to 13 s (bands at 196 k-points) on 4 vCPUs (AMD EPYC), summing to 46 s.", "Together these used 19 vCPU-minutes."]}}